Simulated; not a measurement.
{"formula": "Tb4GaSbS9", "space_group": "Aea2", "property": "electric field gradients and quadrupole couplings", "method": {"name": "r²SCAN", "program": "our DFT code", "known_error": "In our tests on 74 crystals, 83 quadrupole couplings of various elements lay typically 10% from the measured ones, and within 25% four times in five, though small ones can be far off."}, "notes": ["The gradients are for atoms at rest. Vzz is the tensor's principal value of largest size. A coupling is the size of eQVzz/h, for the isotope's tabulated quadrupole moment Q (Stone, IAEA, INDC(NDS)-0833, 2021). A site's number counts its element's sites in the structure's order.", "Spin–orbit coupling is left out, which can move the gradients at and beside Sb. In our tests it moved some heavy elements' by next to nothing, and Bi's in Bi₂Se₃ by over half.", "Any hyperfine field from the 4f moments of Tb is left out.", "The remaining notes are on the crystal's structure and ground state.", "Tb is calculated as trivalent, with its 4f electrons held in the core, so their moment and levels are left out. Its PAW file is pslibrary's, regenerated with an added f projector that was set by agreement with VASP.", "The gap in r²SCAN is usually too narrow, but the 4f levels that are left out, above all Pr's and Tb's, can really lie inside a wide gap, and make the real one narrower still.", "The ground state's values with spin–orbit coupling are our DFT code's without it, plus the changes that VASP finds in r²SCAN, since our DFT code can't add it with our PAW files that hold 4f electrons in the core."], "caution": "Some of these results are doubtful; see the notes after them.", "structure": {"cell": {"a": 13.535, "b": 13.895, "c": 14.151}, "sites": [["Tb", "8b", 0.0997, 0.1719, 0], ["Tb", "8b", 0.104, 0.1096, 0.4526], ["Tb", "8b", 0.1857, 0.1661, 0.7187], ["Tb", "8b", 0.1878, 0.3904, 0.4916], ["Ga", "8b", 0.0906, 0.3949, 0.2272], ["Sb", "8b", 0.114, 0.4207, 0.7635], ["S", "4a", 0, 0, 0.0078], ["S", "4a", 0, 0, 0.6349], ["S", "8b", 0.0125, 0.1927, 0.8199], ["S", "8b", 0.0694, 0.2538, 0.5751], ["S", "8b", 0.0816, 0.0941, 0.2561], ["S", "8b", 0.0997, 0.4093, 0.9361], ["S", "8b", 0.1886, 0.3011, 0.1324], ["S", "8b", 0.1972, 0.4867, 0.3154], ["S", "8b", 0.2444, 0.2324, 0.3868], ["S", "8b", 0.2466, 0.0579, 0.0711]], "relaxed_in": "r²SCAN", "starting_structure": "a measured one from the Crystallography Open Database"}, "values": {"sites": {"Tb1": {"Vzz_1e21_V_per_m2": null}, "Tb2": {"Vzz_1e21_V_per_m2": null}, "Tb3": {"Vzz_1e21_V_per_m2": null}, "Tb4": {"Vzz_1e21_V_per_m2": null}, "Ga": {"Vzz_1e21_V_per_m2": -1.89, "asymmetry": 0.57, "isotope": "69Ga", "quadrupole_coupling_size_MHz": 7.83, "highest_NQR_line_MHz": 4.12}, "Sb": {"Vzz_1e21_V_per_m2": -25.6, "asymmetry": 0.65, "Vzz_axis": "at 41° to its shortest bond (to S)", "isotope": "121Sb", "quadrupole_coupling_size_MHz": 336, "highest_NQR_line_MHz": 94.2}, "S1": {"Vzz_1e21_V_per_m2": -3.83, "asymmetry": 0.98, "isotope": "33S", "quadrupole_coupling_size_MHz": 6.42, "highest_NQR_line_MHz": 3.69}, "S2": {"Vzz_1e21_V_per_m2": -8.05, "asymmetry": 1.0, "isotope": "33S", "quadrupole_coupling_size_MHz": 13.5, "highest_NQR_line_MHz": 7.79}, "S3": {"Vzz_1e21_V_per_m2": 8.97, "asymmetry": 0.4, "isotope": "33S", "quadrupole_coupling_size_MHz": 15.1, "highest_NQR_line_MHz": 7.72}, "S4": {"Vzz_1e21_V_per_m2": 2.03, "asymmetry": 0.86, "isotope": "33S", "quadrupole_coupling_size_MHz": 3.41, "highest_NQR_line_MHz": 1.9}, "S5": {"Vzz_1e21_V_per_m2": -11.1, "asymmetry": 0.95, "isotope": "33S", "quadrupole_coupling_size_MHz": 18.6, "highest_NQR_line_MHz": 10.6}, "S6": {"Vzz_1e21_V_per_m2": 12.2, "asymmetry": 0.13, "isotope": "33S", "quadrupole_coupling_size_MHz": 20.4, "highest_NQR_line_MHz": 10.3}, "S7": {"Vzz_1e21_V_per_m2": 8.67, "asymmetry": 0.07, "isotope": "33S", "quadrupole_coupling_size_MHz": 14.6, "highest_NQR_line_MHz": 7.28}, "S8": {"Vzz_1e21_V_per_m2": 5.75, "asymmetry": 0.7, "isotope": "33S", "quadrupole_coupling_size_MHz": 9.64, "highest_NQR_line_MHz": 5.2}, "S9": {"Vzz_1e21_V_per_m2": -1.51, "asymmetry": 0.71, "isotope": "33S", "quadrupole_coupling_size_MHz": 2.53, "highest_NQR_line_MHz": 1.37}, "S10": {"Vzz_1e21_V_per_m2": 1.27, "asymmetry": 0.93, "isotope": "33S", "quadrupole_coupling_size_MHz": 2.13, "highest_NQR_line_MHz": 1.21}}}, "ground_state": {"method": "r²SCAN", "program": "our DFT code", "energy_above_hull_meV_per_atom": 0, "magnetic_order_without_4f_moments": "none"}, "notes_on_the_results": {"notes": ["In 10²¹ V/m², Vzz comes out as −12.6 (asymmetry 0.21) at Tb1, −12.9 (asymmetry 0.10) at Tb2, −14.4 (asymmetry 0.11) at Tb3 and −12.5 (asymmetry 0.52) at Tb4. That isn't given as a value, since the 4f electrons are frozen as a round shell, which leaves out their own gradient.", "By Löwdin's projections, Sb's p orbital along the axis of Vzz holds 0.97 electrons, and the two across it 0.73 each on average. These counts move charge from anions to cations, so they compare only between sites with like neighbours, and to about 0.03 electron. In our tests such counts followed large changes of a gradient, but not always those of about 10%.", "Where the asymmetry is near 1, Vzz's sign and axis say little."]}, "run_times": {"this_property": ["Our DFT code, r²SCAN single point with electric field gradients (60 atoms, 32 k-points): 46 s on 16 vCPUs (AMD EPYC).", "Our DFT code, r²SCAN single point (60 atoms, 32 k-points): 79 s on 16 vCPUs (AMD EPYC).", "Together these used 33 vCPU-minutes."]}}